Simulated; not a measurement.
{"subject": "Segregation of B as an interstitial to the (101) twin boundary of NiSi (MnP type)", "series": ["Guests as interstitials at the (101) twin boundary of NiSi (MnP type), in which the guest changes", "B as an interstitial at the grain boundaries of NiSi (MnP type), in which the boundary changes"], "method": "Plane-wave PAW r²SCAN, at a cutoff of 480 eV, with no spin–orbit coupling, zero-point energy or entropy. The periodic cell has 224 sites and one guest for every 1.01 nm² of the boundary, 10.1 Å from its images. Its size is fixed, and its second boundary, whose atoms are held, is 13.3 Å away. The learned potential PET-MAD proposed forms at the boundary from 66 starts. r²SCAN relaxed 9 of those forms, mostly the likeliest to be lowest. The perfect crystal, in a cell of 96 sites, was searched likewise. Throughout, the perfect crystal included, the guest is an added atom. It may prefer another sort of site, which isn't compared here. The boundary has more symmetry than the whole cell, so some of the forms that were relaxed may be near copies. Only the lowest of any that match is listed. A guest beside a vacancy wasn't tried, and a large one may lie lower there. Relaxations ran to 0.015 eV/Å, looser than the program's default, on 4 k-points with a Gaussian smearing of 0.25 eV. Each energy is a single point on 21 k-points, at a smearing of 0.15 eV, with a search for lower electronic states, extrapolated to no smearing. In those the program solves a few k-points and interpolates to the rest, which isn't its default, and the search's trials take a coarser mesh. The other cells' meshes are about as dense. The other methods are such single points on r²SCAN's lowest structures, scaled to their own volume of NiSi: PBEsol (360 eV, lengths × 0.9978) and RPBE (360 eV, lengths × 1.0162). Neighbours are an element's atoms up to 1.25 times as far as its nearest. A segregation energy is a form's energy less that of the guest's lowest form in the perfect crystal, so a negative one means that the boundary binds it. Whether the guest would dissolve or precipitate isn't tested.", "known_errors": "In our tests on 6 cases in conducting compounds, twice the area moved the lowest segregation energy by 0.03 eV on average (3% of the mean size, and at most 0.05 eV), and the change in the work of separation by 0.02 eV on average (2% of the mean size, and at most 0.03 eV). Harder searches on other potentials found a form over 0.05 eV lower, in the bulk or at the boundary, in 1 of 20 random cases, and on the faces in 1 of 20. The wider cells were of NiAl, RuAl and TiN, the searches were in those, ZrN and TaN, and neither had a silicide or an antisite. An added guest in a conducting compound has many forms. ", "lab_check": "Too few measurements could be compared to pass or fail our segregation energies in conducting compounds. Against the only one, a loosely measured free energy in NiAl, r²SCAN bound the guest too strongly, by 438% of the measured size.", "clean_boundary": {"method": "r²SCAN", "crystal": "MnP type", "disorientation_deg": 85.01, "energy_J_m2": 0.573, "excess_volume_A": 0.15, "work_of_separation_J_m2": 3.5, "roomiest_hole_radius_A": 2.06, "roomiest_hole_radius_in_the_bulk_A": 1.93, "repeat_in_coincidence_cells": 2, "found_by": "A search of 978 trials on interatomic potentials, ranked by the learned PET-MAD, varied the grains' slide, the boundary's number of atoms and its repeat, at the crystal's composition. r²SCAN relaxed the lowest candidates, and this is the lowest of those that ended soundly, or the simplest that ties with it."}, "doubts": ["Some of these results are doubtful; see the notes after them."], "in_the_perfect_crystal": [{"form": "interstitial", "r²SCAN": {"nearest_site_of_the_clean_cell_A": 1.93, "guest_to_neighbours_A": {"Si": [2.1, 2.1, 2.13, 2.14], "Ni": [2.1, 2.22, 2.23, 2.27, 2.27, 2.43]}, "guest_Voronoi_volume_A3": 7.9, "largest_move_of_the_host_A": 0.22, "guest_Bader_charge_e": -1.09}}, {"form": "near a site of Ni, whose atom it has pushed into a hole", "r²SCAN": {"site_without_the_guest": {"neighbours": "6 Si at a mean 2.34 Å and 4 Ni at a mean 2.67 Å", "Voronoi_volume_A3": 11.5}, "guest_off_that_site_A": 0.62, "guest_to_neighbours_A": {"Si": [2.02, 2.02, 2.12, 2.15], "Ni": [2.09, 2.13]}, "guest_Voronoi_volume_A3": 9.8, "largest_move_of_the_host_but_for_the_pushed_atom_A": 0.28, "guest_Bader_charge_e": -1.66, "above_the_lowest_eV": 0.09}}], "at_the_boundary": [{"form": "interstitial, 0.2 Å from the plane", "r²SCAN": {"nearest_site_of_the_clean_cell_A": 1.19, "guest_to_neighbours_A": {"Ni": [2.02, 2.02, 2.09, 2.2, 2.2], "Si": [2.14, 2.3]}, "guest_Voronoi_volume_A3": 9.1, "largest_move_of_the_host_A": 0.96, "guest_Bader_charge_e": -0.51, "segregation_energy_eV": -2.14}}, {"form": "interstitial, 0.4 Å from the plane", "r²SCAN": {"nearest_site_of_the_clean_cell_A": 1.81, "guest_to_neighbours_A": {"Ni": [1.98, 2.06, 2.11, 2.14, 2.17], "Si": [2.06, 2.06, 2.07]}, "guest_Voronoi_volume_A3": 7.6, "largest_move_of_the_host_A": 0.52, "guest_Bader_charge_e": -1.14, "segregation_energy_eV": -1.21}}, {"form": "interstitial, 2.6 Å from the plane", "r²SCAN": {"nearest_site_of_the_clean_cell_A": 1.75, "guest_to_neighbours_A": {"Si": [2.06, 2.13, 2.13, 2.19], "Ni": [2.21, 2.21, 2.25, 2.25, 2.28]}, "guest_Voronoi_volume_A3": 8.7, "largest_move_of_the_host_A": 0.34, "guest_Bader_charge_e": -1.06, "segregation_energy_eV": -0.38}}], "lowest_form": {"segregation_energy_eV": {"r²SCAN": -2.14, "PBEsol": -2.14, "RPBE": -1.91}, "agreement": "The methods agree on the sign. In r²SCAN, PBEsol and RPBE the boundary binds the guest. They span 0.23 eV, or 11% of the largest."}, "cohesion": {"method": "The cell is parted at the weakest cut that was found for the clean boundary (others may be as weak) by 13 Å of vacuum, with a dipole correction, and relaxed. The change in the work of separation is the guest's energy on the faces less that in its lowest form at the boundary (Rice and Wang's measure), so a positive one strengthens it and a negative one embrittles it. This is ideal brittle parting, with no plasticity, and it matters only as far as the guest gathers there. r²SCAN relaxed 3 of the potential's forms on the faces.", "lab_check": "Too few measurements could be compared to pass or fail our changes to cohesion in conducting compounds. r²SCAN had the right sign for 0 of 2 guests that mechanical tests find to strengthen NiAl's boundaries, or for 2 of 2 with the guest left where the cut finds it. No other compound was checked.", "doubts": ["Some of these results are doubtful; see the notes after them."], "with_the_guest_in_its_lowest_form_on_or_just_under_either_face": {"form": "added, 0.2 Å beneath the outermost plane of a face that ends in Ni and Si", "r²SCAN": {"guest_to_neighbours_A": {"Si": [2.05, 2.05, 2.08], "Ni": [2.05, 2.08, 2.08, 2.25]}, "largest_move_of_the_host_A": 0.31, "guest_Bader_charge_e": -1.2, "change_in_work_function_eV": -0.01, "segregation_energy_eV": -2.33}}, "with_the_guest_left_where_that_cut_finds_it": "the same form", "notes_on_the_results": {"doubts": ["So its faces are metastable, and the value of a guest that disturbs them is unsure by up to about 1.3 eV."]}}, "structure": {"about": "The lowest form at the boundary, relaxed in r²SCAN, in Å, from the guest outwards. The boundary is normal to z.", "cell": [[6.689, 7.559, 0.0], [-6.689, 7.559, 0.0], [0.0, 0.0, 26.658]], "atoms": "B 0.00 0.00 0.00; Ni -1.83 0.68 0.52; Ni 1.83 0.68 0.52; Ni 0.00 -0.77 1.94; Si 0.00 -2.14 0.03; Ni 1.42 -0.82 -1.46; Ni -1.43 -0.82 -1.46; Si 0.00 2.27 0.37; Si 1.65 1.50 -1.69; Si -1.65 1.50 -1.69; Si -1.67 0.76 2.78; Si 1.67 0.76 2.79; Si 0.00 -1.13 -3.18; Si 3.32 -1.20 -0.11; Si -3.32 -1.21 -0.11; Ni 0.00 3.12 -1.68; Si 1.69 -2.37 2.04; Si -1.69 -2.37 2.04; Ni 1.98 -3.14 -0.15; Ni -1.98 -3.14 -0.15; Ni 1.57 2.94 1.91; Ni -1.57 2.94 1.91; Ni 3.31 -0.76 2.09; Ni -3.32 -0.76 2.09; Si -1.67 -3.02 -2.38; Si 1.67 -3.02 -2.38; Si 0.00 2.00 -3.69; Ni 1.67 0.43 -3.85; Ni -1.67 0.43 -3.85; Si 3.33 2.57 0.48; Si -3.33 2.57 0.48; Ni 0.00 0.44 4.32; Si 0.00 2.65 3.50; Si 0.00 -1.82 4.03; Si 3.29 -1.06 -3.00; Si -3.29 -1.06 -3.00; Ni 0.00 -4.49 -1.55; Ni 4.74 0.65 0.53; Ni -4.74 0.65 0.53; Ni 3.33 3.03 -1.73; Ni -3.34 3.03 -1.73; Ni 1.89 4.44 -0.17; Ni -1.89 4.44 -0.17; Ni 0.00 -3.33 -3.94; Ni -1.56 -4.67 1.89; Ni 1.56 -4.67 1.89; Ni 5.09 -0.84 -1.52; Ni -5.09 -0.85 -1.52; Si 3.35 1.99 -3.71; Si -3.35 1.99 -3.71; Si 1.69 4.57 -2.42; Si -1.69 4.58 -2.42; Si 5.01 1.47 -1.63; Si -5.01 1.47 -1.63; Si -3.35 2.68 3.40; Si 3.35 2.68 3.40; Ni -3.33 0.47 4.33; Ni 3.34 0.47 4.33; Ni 0.00 -1.07 -5.38; Si -3.34 -1.81 4.08; Si 3.34 -1.81 4.08; Ni 1.68 -3.38 4.22; Ni -1.68 -3.38 4.22; Si 0.00 -5.69 0.42; Si 5.00 0.74 2.78; Si -5.00 0.74 2.78; Si 0.00 5.81 -0.04; Ni 0.00 4.26 -3.96; Si 1.67 5.26 2.00; Si -1.68 5.26 2.00; Ni 1.67 -1.16 5.65; Ni -1.67 -1.16 5.65; Si 0.00 -4.91 3.49; Ni -3.32 -3.27 -3.95; Ni 3.33 -3.27 -3.95; Ni 1.68 2.64 -5.28; Ni -1.68 2.64 -5.28; Ni -1.67 4.20 4.21; Ni 1.67 4.20 4.21; Si 1.67 1.11 5.87; Si -1.67 1.10 5.88; Ni 5.01 0.43 -3.83; Ni -5.01 0.43 -3.83; Ni 0.00 2.69 5.73; Si 1.66 -2.66 -5.50; Si -1.67 -2.67 -5.52; Ni 3.33 -1.07 -5.31; Ni -3.33 -1.07 -5.31; Si 1.68 0.44 -6.12; Si -1.68 0.44 -6.13; Si 0.00 -5.58 -3.63; Si 0.00 5.76 4.01; Ni 3.34 2.69 5.69; Ni -3.34 2.69 5.69; Ni 0.00 6.86 1.97; Si 0.00 6.47 -3.11; Si 0.00 2.37 -6.85; Si 0.00 -1.44 7.22; Ni 1.66 -4.92 -5.27; Ni -1.66 -4.92 -5.27; Si 1.67 -3.36 6.49; Si -1.68 -3.37 6.49; Ni 0.00 -4.87 5.73; Si 1.68 4.91 -5.49; Si -1.69 4.90 -5.50; Ni -5.02 -1.16 5.64; Ni 5.02 -1.16 5.64; Ni 0.01 0.16 -7.69; Si 0.00 -2.11 -7.48; Si -5.02 1.11 5.87; Si 5.01 1.10 5.88; Si 1.67 4.20 6.48; Si -1.68 4.20 6.49; Si -5.02 0.43 -6.10; Si 5.02 0.42 -6.11; Si -3.35 2.36 -6.85; Si 3.36 2.36 -6.85; Si 0.00 1.66 7.83; Si -3.34 -1.43 7.22; Si 3.35 -1.43 7.22; Ni 1.67 0.08 7.97; Ni -1.67 0.08 8.01; Ni 0.00 -7.11 4.32; Ni 3.34 0.16 -7.68; Ni -3.36 0.16 -7.68; Ni 0.00 6.48 -5.35; Si -3.34 -2.10 -7.45; Si 3.34 -2.10 -7.45; Si 0.00 -5.21 -6.85; Ni 1.67 -3.69 -7.60; Ni -1.67 -3.69 -7.65; Si -3.34 1.66 7.83; Si 3.35 1.67 7.83; Ni 1.68 3.87 -7.60; Ni -1.68 3.87 -7.64; Ni 0.00 -3.64 8.06; Ni 0.01 3.93 8.06; Si 0.00 5.45 -7.46; Ni 1.67 -1.45 -9.01; Ni -1.68 -1.48 -9.01; Ni -5.02 0.08 7.97; Ni -0.01 2.37 -9.12; Si -1.68 0.81 -9.26; Ni 3.34 -3.63 8.06; Ni -3.35 -3.63 8.06; Ni 5.02 0.08 8.01; Si 0.00 6.13 7.22; Si 1.67 0.81 -9.32; Ni -0.01 -1.42 9.49; Ni -1.67 2.29 9.38; Ni 1.67 2.32 9.38; Si 0.00 -5.90 7.83; Ni -3.34 2.37 -9.12; Ni 3.35 2.37 -9.12; Ni -3.34 -1.42 9.49; Ni 3.35 -1.42 9.49; Si -1.67 -2.98 9.63; Si 1.67 -2.98 9.69; Si 1.67 0.12 10.20; Ni 5.02 -1.48 -9.00; Ni -5.02 -1.45 -9.01; Si -1.67 0.08 10.32; Ni -0.01 -5.19 -9.12; Si 5.02 0.80 -9.26; Si -5.02 0.80 -9.32; Si 1.67 -3.65 -9.83; Ni 0.01 -7.41 -7.69; Si 0.00 -1.76 -10.56; Si 1.67 3.90 -9.83; Si -1.67 -3.69 -9.95; Si -1.67 4.58 9.63; Si -1.67 3.87 -9.95; Si 1.67 4.58 9.69; Ni 1.67 -5.23 9.38; Ni -1.68 -5.27 9.38; Si 0.00 2.02 10.93; Si -3.34 -1.76 -10.56; Si 3.35 -1.76 -10.56; Ni -0.01 6.14 9.49; Ni -1.67 -0.24 -11.24; Si -5.02 0.12 10.20; Si 0.00 1.32 -11.32; Si 5.02 0.08 10.32; Ni 1.67 -0.29 -11.37; Si -3.34 2.02 10.93; Si 3.35 2.02 10.93; Ni 0.13 -0.14 11.81; Si 3.34 1.32 -11.32; Si -3.35 1.32 -11.32; Si 0.00 -2.46 11.69; Ni 0.13 3.64 -11.44; Si -0.01 5.80 -10.56; Ni 0.13 -3.92 -11.44; Ni 3.22 -0.14 11.81; Ni -1.67 3.54 11.61; Si 0.00 -5.54 10.93; Ni 5.02 -0.24 -11.24; Ni -3.47 -0.14 11.81; Ni 1.67 3.49 11.74; Ni -1.67 -4.02 11.61; Si 3.34 -2.46 11.69; Si -3.35 -2.46 11.69; Ni -5.02 -0.29 -11.37; Ni 3.22 3.64 -11.44; Ni 3.22 -3.92 -11.44; Ni 1.67 -4.06 11.74; Si 0.00 5.10 11.69; Ni -0.26 -1.67 -12.80; Si 0.00 -6.24 -11.32; Ni -3.08 -1.67 -12.80; Si -1.67 0.18 13.21; Ni -0.26 2.10 13.17; Si 1.67 -2.93 -12.94; Ni 3.61 -1.67 -12.80; Si 1.67 0.85 13.31; Si -1.67 -3.59 -12.84; Ni -6.56 -0.14 11.81; Si -1.67 3.96 -12.84; Ni -3.08 2.11 13.17; Ni 3.61 2.11 13.17; Si 1.67 4.63 -12.94; Ni -0.26 5.88 -12.80; Si 5.02 0.18 13.21; Si -5.02 0.85 13.31; Ni -0.26 -5.45 13.17"}, "notes_on_the_results": {"doubts": ["A form that counts at the boundary moves three or more of the host's atoms by over 0.6 Å in this narrow cell, so its energy may depend on the coverage. "]}, "run_times": ["relaxations with the learned potential PET-MAD, which propose the guest's sites, 3 runs (96 to 224 atoms): 179 to 656 s each on 16 vCPUs (AMD EPYC, Intel Xeon).", "r²SCAN relaxation, 4 runs (96 to 97 atoms): 98 to 169 s each on 8 vCPUs (AMD EPYC).", "r²SCAN single point, with a search for lower electronic states, in the DFT code, 3 runs (96 to 97 atoms): 336 to 498 s each on 8 vCPUs (AMD EPYC).", "PBEsol stresses of the perfect crystal, for its lattice, in the DFT code (8 atoms): 54 s on 16 vCPUs (AMD EPYC).", "PBEsol single point, with a search for lower electronic states, in the DFT code, 2 runs (96 to 97 atoms): 165 to 180 s each on 8 vCPUs (AMD EPYC).", "RPBE stresses of the perfect crystal, for its lattice, in the DFT code (8 atoms): 49 s on 16 vCPUs (AMD EPYC).", "RPBE single point, with a search for lower electronic states, in the DFT code, 2 runs (96 to 97 atoms): 156 to 261 s each on 8 vCPUs (AMD EPYC).", "r²SCAN relaxation, 4 runs (224 to 225 atoms): 14 to 25 s each on one H200.", "r²SCAN relaxation, 17 runs (224 to 225 atoms): 222 to 1,496 s each on 16 vCPUs (AMD EPYC, Intel Xeon).", "r²SCAN single point, with a search for lower electronic states, in the DFT code, 9 runs (224 to 225 atoms): 49 to 84 s each on one H200.", "PBEsol single point, with a search for lower electronic states, in the DFT code (225 atoms): 824 s on 16 vCPUs (AMD EPYC).", "PBEsol single point, with a search for lower electronic states, in the DFT code, 2 runs (224 atoms): 30 to 38 s each on one H100.", "RPBE single point, with a search for lower electronic states, in the DFT code (225 atoms): 662 s on 16 vCPUs (AMD EPYC).", "RPBE single point, with a search for lower electronic states, in the DFT code, 3 runs (224 to 225 atoms): 33 to 46 s each on one H200.", "r²SCAN relaxation (224 atoms): 20 s on one H100.", "PBEsol single point, with a search for lower electronic states, in the DFT code (225 atoms): 46 s on one H200."]}